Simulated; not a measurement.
{"formula": "BaCaGa2Al2", "space_group": "P-3m1", "property": "relaxed structure and formation energy", "method": {"name": "r²SCAN", "program": "dft", "known_error": "On alloys and other crystals with few anions or none in our tests, it missed measured formation enthalpies by 0.05 eV per atom and volumes by 1.5% on average. Its competing phases and elements may have used any of our builds. Put on one zero, their energies agreed within 0.13 meV per atom in nine of ten, but about one magnetic run in fifty ended in another state."}, "notes": ["A learned potential took the relaxation's first steps, and DFT finished it. No distortion of lower symmetry was looked for, except any that an order of spins or orbitals brings, so the crystal may be unstable against one.", "The hull is built from a list of measured and predicted phases of these elements, in the same method. Most of those were relaxed by a learned potential and then loosely by DFT, which in a few left the potential's cell as it was.", "The states at the Fermi level are averaged over about 0.1 eV.", "The formation energy is relative to bcc Ba, fcc Ca, α-Ga and fcc Al.", "Our list of phases has no other structure of this formula, so none was compared."], "structure": {"cell": {"a": 4.397, "c": 9.516}, "sites": [["Ba", "1a", 0, 0, 0], ["Ca", "1b", 0, 0, 0.5], ["Ga", "2d", "1/3", "2/3", 0.276], ["Al", "2d", "1/3", "2/3", 0.7264]], "relaxed_in": "r²SCAN", "before_relaxation": {"source": "a calculated one from the Alexandria database", "space_group": "P-3m1", "cell": {"a": 4.436, "c": 9.405}, "sites": [["Ba", "1a", 0, 0, 0], ["Ca", "1b", 0, 0, 0.5], ["Ga", "2d", "1/3", "2/3", 0.2806], ["Al", "2d", "1/3", "2/3", 0.7249]]}}, "values": {"formation_energy_eV_per_atom": -0.437, "energy_above_hull_meV_per_atom": 33, "cohesive_energy_eV_per_atom": 3.27, "band_gap_eV": 0.0, "states_at_fermi_level_per_eV_per_atom": 0.47, "unenhanced_sommerfeld_coefficient_mJ_per_K2_per_mol_of_atoms": 1.11, "density_g_per_cm3": 3.86, "volume_Å3_per_atom": 26.56, "magnetic_order": "none", "dimensions_of_bonding": 3, "is_polar": false, "nearest_neighbours_Å": {"Ga–Al": 2.54, "Ca–Ga": 3.31, "Ba–Al": 3.64}, "neighbours": {"Ba": "6 Al at 3.64 Å, 6 Ga at 3.65 Å and 6 Ba at 4.40 Å", "Ca": "6 Ga at 3.31 Å and 6 Al at 3.33 Å", "Ga": "3 Al at 2.54 Å, 3 Ca at 3.31 Å and 3 Ba at 3.65 Å", "Al": "3 Ga at 2.54 Å, 3 Ca at 3.33 Å and 3 Ba at 3.64 Å"}, "lowest_mixture_of_other_formulas": [{"formula": "BaGaAl", "space_group": "P4/nmm", "share_of_atoms": 0.5, "formation_energy_eV_per_atom": -0.458, "structure_is_from": "Alexandria"}, {"formula": "CaAl2", "space_group": "Fd-3m", "share_of_atoms": 0.25, "formation_energy_eV_per_atom": -0.363, "structure_is_from": "the Materials Project"}, {"formula": "CaGa2", "space_group": "P6_3/mmc", "share_of_atoms": 0.25, "formation_energy_eV_per_atom": -0.601, "structure_is_from": "the Materials Project"}], "energy_above_that_mixture_meV_per_atom": 33}, "notes_on_the_results": {"notes": ["No moments survive from a start with parallel spins."]}, "run_times": {"relaxation_and_ground_state": ["The learned potential PET-MAD, first guess at the structure, which DFT may not use (6 atoms): 14 s on 4 vCPUs (AMD EPYC).", "r²SCAN single point, 4 runs (6 atoms): from 7 s (243 k-points, light settings) to 14 s (81 k-points, spin-polarised) on 4 vCPUs (AMD EPYC), summing to 42 s.", "r²SCAN relaxation (6 atoms, 243 k-points, 5 steps): 15 s on 4 vCPUs (AMD EPYC).", "r²SCAN single point with band energies (6 atoms, 300 k-points, bands at 191 k-points): 17 s on 4 vCPUs (AMD EPYC).", "Together these used 5.9 vCPU-minutes."]}}